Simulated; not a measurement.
{"material": "amorphous SiO₂/largely crystalline HfO₂ with an oxide layer of 50% Nb and 50% Zr, at 10.9×10¹⁴ cations/cm²", "family": "thinner and thicker dipole layers between amorphous silica and largely crystalline hafnia", "design": {"dopant": "Zr", "codopant": "Nb", "share": 50, "cations": 12}, "added_cations_1e14_per_cm2": {"Nb": 5.44, "Zr": 5.44}, "method": "Learned potentials made this structure. NEP89 quenched the two films, and PET-MAD relaxed them, and then, with every mass set to 25 u, melted the middle of the stack at 5000 K, held it at 3200 K for 4.5 ps, cooled it to 1400 K in 9 ps and then to 100 K, and relaxed it. r²SCAN at 500 eV (PAW, Γ point, dipole correction) then relaxed it for up to 12 steps, towards 0.12 eV/Å. Atoms tagged 0 stayed where the potentials put them, and those tagged 2 moved as one body. The undoped stacks' and crystalline oxides' values were calculated beforehand in the DFT code, with the same PAW files. A threshold shift is the vacuum step of a blank, which is the same stack with a layer of HfO₂, less this stack's. The blank's layer has as many cations as this one. What HSE06 adds to the blank is taken from a blank with eight. No cell was tested for whether bonds still join the silica to the hafnia.", "check_against_measurements": "At this dose the method failed its check. With La, Al and Y, mean shifts from the blank were 0.37 V off, where predicting no shift gives 0.29, though the three came out in the measured order. From the stack with no layer, which wasn't the check's zero, they were 0.20 V off. The measured values were interpolated or scaled from other doses, and the other elements and quantities are unchecked at this one. No measured shift was compared for Nb. No measured shift was compared for Zr.", "limits": "There is no silicon channel, gate metal or fixed charge, and the layer was put at the interface by hand. The potentials have no explicit long-range electrostatics. PET-MAD's energies favour large dipoles more than r²SCAN's do, so it probably exaggerates differences between layers. The slab's free faces can set its gap. The melt's height is fixed by an assumed volume for each oxide, which the added thickness mostly repeats.", "note": "This is one small glass. Its step scatters from glass to glass by 0.6 to 1.2 V, depending on the layer, so only the mean of many is a prediction. A state's shares are as the DFT code divides it among the atoms, and another division would give other shares.", "zero_of_the_shifts": "The blank only adds HfO₂ to HfO₂, which should shift nothing, yet its vacuum step lies 0.41 ± 0.05 V from that of the stack with no layer, for an unknown cause. So the zero of these shifts is unsure by about that much, and those from the blank were mostly more negative than the measured ones. This layer's mean shift is negative from the blank and positive from the stack with no layer, so the calculation doesn't show which way it moves a threshold.", "threshold_shift_of_all_cells_V": {"mean": -0.252, "standard_error": 0.07, "cells": 127, "mean_from_the_stack_with_no_layer": 0.148}, "r2SCAN": {"vacuum_step_hafnia_less_silica_eV": -0.951, "slab_gap_eV": 3.225, "highest_filled_state_shares": {"O": 0.95, "Si": 0.0, "Hf": 0.04, "Zr": 0.0, "Nb": 0.0}, "lowest_empty_state_shares": {"O": 0.31, "Si": 0.0, "Hf": 0.01, "Zr": 0.06, "Nb": 0.61}, "threshold_shift_V": -0.613, "largest_force_left_eV_per_angstrom": 0.075, "dopants": {"Nb": {"effective_coordination_number": 5.22, "oxygen_bond_angstrom": 1.949, "share_of_its_oxygens_on_Si": 0.15, "share_of_its_oxygens_on_Hf": 0.44}, "Zr": {"effective_coordination_number": 5.41, "oxygen_bond_angstrom": 2.089, "share_of_its_oxygens_on_Si": 0.08, "share_of_its_oxygens_on_Hf": 0.46}}, "Si_O_Si_bridges": 45, "oxygens_on_one_Si": 6, "O_O_bonds": 0}, "structure_from_the_learned_potentials": {"cell_angstrom": [10.5, 10.5, 31.0], "elements": "O O O O O O Si O O O O O Si Si O O Si O O Si O O Si Si O O O Si O Si Si O O O O O Si O O O Si O O Si Si Si O Si Si Si Si Si O O Si Si O O O O O Si O O Si O O O O O O O Hf O Hf Hf O Hf Hf Hf O Hf O O O O O O O Hf Hf O Hf Hf O O O O Hf O O O Hf O O O O Hf O O O O O Hf O O O Hf Hf Hf O Hf O O O Hf Hf O O O O O O O O O O Hf Hf O O O Hf O O Zr Nb O Nb Zr Zr Nb Zr O O O Zr O O O O O O Nb O O O O O Nb O O O Zr Nb O O O O O O O O", "tags": "110111010000111101000011111101010110011010100010111110011111100110000001211121212222122121212111212211212112111221112111122221221122122221211122111111111111111111111111111111111111111", "positions_angstrom": [[0.011, 3.476, 10.257], [3.512, 10.164, 10.673], [5.738, 10.232, 6.263], [3.816, 1.064, 12.958], [2.063, 4.858, 11.286], [9.096, 1.779, 11.575], [6.43, 6.566, 7.491], [1.697, 7.454, 11.808], [1.25, 0.537, 7.376], [0.655, 1.933, 5.256], [3.642, 8.702, 6.701], [6.142, 5.999, 9.013], [3.536, 2.336, 12.011], [5.046, 6.692, 9.961], [10.063, 1.204, 8.999], [5.656, 9.898, 12.326], [0.728, 7.141, 7.892], [2.213, 1.732, 9.408], [9.621, 7.134, 5.346], [8.644, 1.46, 8.23], [10.139, 5.967, 7.65], [3.02, 0.403, 5.583], [3.458, 5.144, 12.077], [8.942, 8.841, 12.731], [5.564, 7.606, 13.496], [1.904, 2.379, 11.916], [9.812, 6.3, 11.72], [1.001, 3.662, 11.546], [0.461, 9.756, 5.15], [6.172, 8.37, 12.21], [0.999, 1.764, 8.413], [4.514, 5.585, 10.966], [2.16, 6.698, 7.24], [0.674, 7.338, 9.512], [8.269, 4.256, 11.337], [4.944, 6.432, 6.777], [1.363, 0.512, 5.76], [8.025, 2.589, 9.254], [8.274, 10.292, 12.927], [7.773, 0.113, 8.004], [3.594, 0.907, 9.617], [8.379, 9.39, 5.834], [0.018, 4.06, 12.778], [7.14, 9.61, 6.891], [4.124, 10.233, 6.64], [3.674, 7.267, 7.412], [7.516, 2.299, 13.605], [10.28, 2.947, 6.24], [0.281, 7.45, 11.073], [4.051, 10.133, 12.234], [2.431, 7.63, 13.215], [8.939, 3.009, 10.538], [9.897, 1.325, 14.171], [0.056, 8.493, 7.297], [9.87, 8.713, 5.844], [8.712, 1.323, 13.059], [3.317, 6.23, 13.28], [8.741, 2.875, 15.988], [4.007, 3.732, 12.666], [10.05, 8.837, 11.537], [1.17, 6.859, 16.945], [9.252, 5.818, 6.293], [8.962, 2.128, 6.778], [7.706, 7.976, 12.167], [9.2, 4.992, 12.472], [9.746, 4.379, 5.65], [3.961, 7.389, 9.007], [6.796, 8.162, 7.554], [7.65, 5.815, 6.699], [4.055, 0.388, 8.134], [0.745, 3.134, 7.556], [8.059, 0.118, 15.968], [5.401, 6.763, 24.319], [8.89, 4.215, 22.261], [5.28, 0.369, 19.564], [7.22, 7.93, 18.112], [5.4, 2.879, 25.793], [7.154, 8.426, 21.766], [3.65, 4.175, 25.423], [2.075, 0.608, 20.363], [1.901, 2.88, 25.795], [7.152, 9.426, 25.42], [0.151, 0.396, 24.034], [7.15, 2.925, 23.838], [5.374, 7.034, 22.115], [5.403, 8.131, 25.79], [5.4, 0.071, 25.845], [10.458, 4.981, 20.499], [3.648, 2.924, 23.838], [1.969, 5.713, 20.821], [3.651, 9.426, 25.42], [8.809, 9.495, 21.66], [7.148, 4.175, 25.423], [0.094, 3.118, 21.646], [1.886, 1.711, 22.148], [1.762, 4.2, 22.122], [3.651, 0.397, 24.031], [1.119, 1.978, 16.272], [8.898, 6.761, 24.321], [0.154, 8.176, 23.834], [1.988, 9.579, 21.877], [9.06, 1.646, 22.181], [0.151, 9.423, 25.422], [5.396, 2.2, 22.277], [3.652, 5.648, 24.034], [0.494, 9.998, 16.185], [5.955, 9.616, 17.992], [1.9, 6.761, 24.318], [6.647, 1.991, 18.187], [0.22, 10.306, 20.284], [8.217, 9.404, 19.036], [8.901, 8.13, 25.792], [8.9, 0.072, 25.85], [7.314, 2.701, 21.712], [2.041, 5.479, 18.791], [3.871, 4.799, 21.024], [0.151, 2.923, 23.841], [8.866, 0.505, 19.914], [0.202, 8.622, 21.614], [3.564, 3.004, 21.787], [3.309, 8.971, 13.039], [5.402, 1.512, 24.32], [3.652, 8.174, 23.836], [1.9, 5.321, 25.846], [5.4, 5.321, 25.847], [5.344, 5.939, 20.179], [1.9, 1.511, 24.322], [8.902, 2.881, 25.795], [7.202, 7.119, 20.173], [6.799, 4.626, 21.014], [8.897, 5.321, 25.849], [7.149, 5.647, 24.033], [1.893, 7.117, 22.226], [7.154, 8.176, 23.835], [1.9, 8.13, 25.789], [7.153, 0.399, 24.032], [1.901, 0.071, 25.848], [3.704, 8.494, 21.625], [0.15, 4.175, 25.424], [8.38, 4.987, 13.878], [5.547, 9.504, 21.316], [0.387, 7.389, 20.016], [8.902, 1.513, 24.324], [0.148, 5.648, 24.035], [6.704, 7.534, 16.12], [10.478, 6.118, 18.39], [9.686, 1.007, 16.06], [4.449, 1.142, 17.602], [5.224, 3.129, 17.498], [2.662, 0.087, 16.592], [5.93, 0.356, 16.313], [1.513, 2.851, 17.907], [0.008, 8.086, 15.775], [9.169, 7.426, 17.307], [3.217, 3.408, 17.365], [8.884, 6.947, 22.124], [3.177, 7.033, 17.866], [3.884, 1.803, 20.196], [5.25, 4.304, 18.885], [3.499, 7.134, 20.125], [9.457, 1.41, 18.015], [1.142, 2.605, 19.875], [3.916, 6.577, 16.054], [8.568, 5.484, 20.895], [5.803, 2.361, 15.636], [5.837, 4.915, 14.589], [4.322, 10.179, 15.477], [9.386, 8.245, 14.151], [5.593, 7.916, 10.803], [7.288, 3.663, 14.911], [6.864, 4.247, 16.862], [4.314, 2.054, 10.57], [3.574, 9.793, 19.959], [8.437, 3.365, 18.05], [5.476, 6.663, 15.087], [8.496, 5.36, 18.895], [1.543, 7.796, 14.511], [2.784, 8.915, 17.515], [8.735, 2.836, 20.034], [6.957, 1.004, 20.565], [1.986, 0.942, 18.316], [5.335, 6.931, 18.4], [10.462, 4.064, 17.744]]}, "structure_after_r2SCAN": {"cell_angstrom": [10.5, 10.5, 31.0], "elements": "O O O O O O Si O O O O O Si Si O O Si O O Si O O Si Si O O O Si O Si Si O O O O O Si O O O Si O O Si Si Si O Si Si Si Si Si O O Si Si O O O O O Si O O Si O O O O O O O Hf O Hf Hf O Hf Hf Hf O Hf O O O O O O O Hf Hf O Hf Hf O O O O Hf O O O Hf O O O O Hf O O O O O Hf O O O Hf Hf Hf O Hf O O O Hf Hf O O O O O O O O O O Hf Hf O O O Hf O O Zr Nb O Nb Zr Zr Nb Zr O O O Zr O O O O O O Nb O O O O O Nb O O O Zr Nb O O O O O O O O", "tags": "110111010000111101000011111101010110011010100010111110011111100110000001211121212222122121212111212211212112111221112111122221221122122221211122111111111111111111111111111111111111111", "positions_angstrom": [[0.122, 3.402, 10.276], [3.606, 10.18, 10.666], [5.738, 10.232, 6.263], [4.017, 1.058, 12.932], [2.149, 4.81, 11.336], [9.182, 1.766, 11.623], [6.43, 6.566, 7.491], [1.942, 7.484, 11.722], [1.25, 0.537, 7.376], [0.655, 1.933, 5.256], [3.642, 8.702, 6.701], [6.142, 5.999, 9.013], [3.663, 2.324, 12.009], [5.046, 6.672, 9.963], [10.07, 1.179, 8.981], [5.855, 9.931, 12.183], [0.728, 7.141, 7.892], [2.216, 1.712, 9.409], [9.621, 7.134, 5.346], [8.644, 1.46, 8.23], [10.139, 5.967, 7.65], [3.02, 0.403, 5.583], [3.565, 5.108, 12.078], [9.143, 8.883, 12.814], [5.875, 7.714, 13.568], [2.028, 2.324, 11.95], [10.034, 6.326, 11.752], [1.115, 3.594, 11.565], [0.461, 9.756, 5.15], [6.363, 8.396, 12.181], [0.999, 1.764, 8.413], [4.534, 5.49, 10.878], [2.16, 6.698, 7.24], [0.717, 7.371, 9.506], [8.43, 4.287, 11.359], [4.944, 6.432, 6.777], [1.363, 0.512, 5.76], [8.084, 2.585, 9.3], [8.499, 10.337, 13.113], [7.773, 0.113, 8.004], [3.616, 0.922, 9.609], [8.379, 9.39, 5.834], [0.139, 4.009, 12.791], [7.14, 9.61, 6.891], [4.124, 10.233, 6.64], [3.674, 7.267, 7.412], [7.848, 2.394, 13.773], [10.28, 2.947, 6.24], [0.468, 7.498, 11.096], [4.243, 10.139, 12.186], [2.662, 7.636, 13.152], [9.032, 2.988, 10.575], [10.225, 1.402, 14.198], [0.056, 8.493, 7.297], [9.87, 8.713, 5.844], [8.964, 1.371, 13.165], [3.514, 6.231, 13.24], [9.22, 3.054, 16.057], [4.133, 3.711, 12.684], [10.288, 8.88, 11.648], [1.608, 7.146, 16.986], [9.252, 5.818, 6.293], [8.962, 2.128, 6.778], [7.919, 8.098, 12.094], [9.393, 5.022, 12.467], [9.746, 4.379, 5.65], [3.961, 7.389, 9.007], [6.796, 8.162, 7.554], [7.65, 5.815, 6.699], [4.055, 0.388, 8.134], [0.745, 3.134, 7.556], [8.511, 0.286, 16.085], [6.017, 7.103, 24.367], [9.444, 4.523, 22.318], [5.897, 0.696, 19.673], [7.711, 8.264, 18.23], [6.016, 3.219, 25.84], [7.845, 8.793, 21.68], [4.266, 4.515, 25.47], [2.666, 0.879, 20.428], [2.517, 3.22, 25.843], [7.768, 9.766, 25.468], [0.767, 0.736, 24.082], [7.766, 3.265, 23.886], [5.983, 7.364, 22.13], [6.019, 8.471, 25.838], [6.016, 0.412, 25.892], [11.02, 5.273, 20.557], [4.265, 3.264, 23.886], [2.539, 6.028, 20.878], [4.267, 9.766, 25.468], [9.511, 9.854, 21.943], [7.764, 4.515, 25.47], [0.683, 3.448, 21.71], [2.492, 2.029, 22.19], [2.348, 4.517, 22.17], [4.267, 0.737, 24.079], [1.549, 2.135, 16.345], [9.515, 7.102, 24.368], [0.77, 8.516, 23.882], [2.613, 9.893, 21.948], [9.691, 1.951, 22.215], [0.767, 9.763, 25.469], [5.977, 2.538, 22.329], [4.268, 5.988, 24.081], [0.926, 10.156, 16.162], [6.569, 9.98, 18.05], [2.516, 7.101, 24.366], [7.039, 2.37, 18.501], [0.822, 10.525, 20.31], [8.493, 9.598, 19.638], [9.517, 8.47, 25.839], [9.516, 0.412, 25.897], [7.882, 3.03, 21.79], [2.556, 5.775, 18.839], [4.45, 5.124, 21.116], [0.768, 3.263, 23.888], [9.468, 0.808, 20.179], [0.84, 8.91, 21.7], [4.147, 3.318, 21.839], [3.573, 8.959, 13.024], [6.018, 1.852, 24.368], [4.268, 8.515, 23.884], [2.516, 5.661, 25.894], [6.016, 5.661, 25.895], [5.902, 6.236, 20.228], [2.517, 1.852, 24.37], [9.518, 3.221, 25.843], [7.784, 7.294, 20.214], [7.348, 4.858, 20.984], [9.513, 5.661, 25.896], [7.765, 5.988, 24.081], [2.483, 7.431, 22.28], [7.77, 8.516, 23.883], [2.516, 8.47, 25.837], [7.769, 0.74, 24.08], [2.518, 0.411, 25.896], [4.339, 8.804, 21.68], [0.766, 4.515, 25.472], [8.631, 5.121, 13.898], [6.143, 9.831, 21.405], [0.966, 7.666, 20.073], [9.519, 1.853, 24.371], [0.764, 5.988, 24.082], [7.163, 7.876, 16.203], [11.01, 6.388, 18.472], [10.127, 1.189, 16.119], [4.952, 1.365, 17.634], [5.671, 3.37, 17.608], [3.07, 0.329, 16.65], [6.335, 0.528, 16.313], [1.988, 3.077, 17.966], [0.354, 8.254, 15.782], [9.618, 7.761, 17.471], [3.667, 3.619, 17.386], [9.477, 7.26, 22.138], [3.665, 7.339, 17.959], [4.466, 2.125, 20.229], [5.598, 4.725, 18.829], [4.051, 7.436, 20.17], [9.875, 1.563, 18.117], [1.692, 2.874, 19.932], [4.37, 6.911, 16.126], [9.123, 5.772, 20.938], [6.25, 2.565, 15.78], [6.221, 5.101, 14.859], [4.71, 10.35, 15.524], [9.573, 8.252, 14.226], [5.654, 7.8, 10.892], [7.699, 3.818, 15.048], [7.394, 4.432, 16.982], [4.363, 2.08, 10.524], [4.19, 10.099, 20.011], [8.959, 3.568, 18.149], [5.958, 6.904, 15.228], [9.067, 5.562, 18.954], [1.739, 7.818, 14.42], [3.199, 9.186, 17.626], [9.346, 3.081, 20.114], [7.553, 1.311, 20.737], [2.486, 1.193, 18.389], [5.881, 7.317, 18.48], [10.974, 4.294, 17.784]]}, "run_times": ["melt and quench of 2 cells with the learned potential PET-MAD, 64 runs (183 atoms): 2,606 to 5,944 s each on 4 vCPUs (AMD EPYC, Intel Xeon).", "r²SCAN relaxation, 127 runs (183 atoms): 111 to 763 s each on 16 vCPUs (AMD EPYC, Intel Xeon).", "HSE06 single point, 4 runs (183 atoms): 611 to 882 s each on 16 vCPUs (AMD EPYC, Intel Xeon)."]}